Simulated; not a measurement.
{"material": "amorphous Al₅₂Ta₁₈Ti₁₇Si₁₃ oxide", "nominal_atomic_percent": {"Al": 18.37, "O": 64.66, "Si": 4.59, "Ta": 6.36, "Ti": 6.01}, "how_its_cells_were_made": "The learned potential PET-MAD-S 1.6 cooled 6 melts of about 100 atoms (starting temperature 3000 to 3300 K) at 66 to 73 K/ps, with its pressure corrected to DFT's, to 45% of their starting temperature, and then to 300 K in a few ps. VASP, in r²SCAN+rVV10 without spin, then relaxed each glass's atoms and volume at 0 K. Springs kept the hot anions from pairing. So fast a quench leaves more disorder than a real glass has, and the composition may really crystallise or unmix.", "cell": "Number 4 of 6. One cell's values scatter about the glass's.", "atoms_in_the_cell": {"Al": 18, "O": 64, "Si": 5, "Ta": 6, "Ti": 6}, "structure": {"method": "A learned potential's quench, last relaxed in r²SCAN+rVV10 by our DFT code.", "cubic_cell_side_angstrom": 10.428, "positions_angstrom": {"Al": [[8.28, 7.03, 2.47], [9.03, 6.63, 10.03], [6.52, 1.83, 7.99], [6.71, 4.23, 2.89], [7.94, 0.28, 6.25], [4.33, 5.98, 4.34], [6.38, 1.65, 4.5], [0.13, 0.67, 8.07], [3.8, 3.39, 3.43], [1.88, 8.44, 4.38], [0.8, 3.07, 4.38], [3.37, 0.96, 4.51], [9.76, 10.4, 0.36], [1.29, 4.47, 7.35], [4.24, 7.91, 9.41], [8.42, 9.05, 8.36], [7.31, 3.71, 10.03], [7.84, 1.57, 1.83]], "O": [[5.3, 9.3, 9.98], [9.22, 0.56, 1.93], [7.21, 2.53, 3.16], [1.57, 6.19, 7.5], [0.95, 6.95, 3.92], [6.09, 2.34, 9.91], [10.36, 3.79, 8.29], [0.6, 9.44, 1.08], [3.23, 1.87, 10.01], [8.52, 3.81, 5.35], [1.69, 6.02, 1.6], [5.61, 8.43, 5.89], [2.06, 10.25, 4.1], [5.31, 8.63, 2.05], [7.45, 0.15, 8.0], [6.28, 4.53, 1.2], [10.28, 9.2, 3.91], [2.47, 2.54, 4.27], [1.77, 1.03, 7.84], [2.81, 3.74, 7.71], [10.35, 9.38, 8.44], [2.92, 5.13, 3.72], [4.39, 5.86, 6.14], [7.18, 6.93, 0.8], [8.35, 9.47, 10.24], [3.79, 1.2, 6.17], [8.69, 9.09, 6.45], [5.28, 3.26, 7.56], [8.2, 7.39, 8.72], [7.62, 8.74, 2.46], [7.91, 3.06, 8.33], [9.51, 1.26, 6.76], [4.99, 7.01, 8.04], [8.0, 5.38, 3.17], [10.1, 1.31, 9.66], [1.2, 3.48, 0.26], [3.25, 8.48, 7.53], [9.65, 7.1, 1.32], [5.69, 6.89, 3.75], [0.34, 7.09, 9.59], [2.49, 8.13, 9.81], [4.9, 0.83, 8.42], [3.36, 7.61, 5.03], [7.12, 10.4, 4.59], [0.54, 3.62, 6.02], [6.29, 5.14, 9.34], [3.81, 0.21, 1.38], [6.51, 0.5, 1.21], [6.94, 1.82, 6.17], [4.59, 6.66, 0.22], [4.46, 9.8, 3.88], [8.4, 2.72, 0.65], [3.48, 3.23, 1.72], [1.01, 8.47, 6.15], [2.63, 8.38, 2.37], [10.26, 1.65, 4.09], [0.46, 4.38, 3.3], [8.84, 4.86, 10.14], [5.25, 4.41, 3.86], [8.13, 7.49, 4.34], [9.66, 6.31, 5.94], [4.78, 1.87, 3.85], [1.46, 1.43, 1.78], [7.02, 5.53, 6.53]], "Si": [[1.45, 5.61, 3.16], [5.96, 5.9, 0.36], [3.89, 9.38, 2.37], [4.29, 7.63, 6.48], [2.34, 2.47, 0.91]], "Ta": [[1.18, 7.66, 0.85], [4.96, 0.85, 10.37], [1.39, 7.94, 7.99], [5.57, 5.12, 7.51], [6.15, 8.68, 4.0], [3.37, 1.95, 7.78]], "Ti": [[9.18, 3.09, 6.85], [9.7, 8.14, 5.26], [6.84, 9.04, 0.83], [9.97, 3.29, 10.05], [8.28, 5.62, 5.14], [0.44, 0.41, 3.03]]}}, "density": {"method": "The volume that VASP's r²SCAN+rVV10 gave after the learned potential's quench.", "known_error": "It was 4% from the measured density (root mean square) in 45 oxide glasses and dense films.", "g_per_cm3": 4.43}, "thermal_conductivity": {"method": "Calculated by the harmonic theory of Allen and Feldman, in r²SCAN+rVV10 without spin, by our plane-wave PAW DFT code. That relaxed the cell's atoms again at its volume, to 0.003 eV/Å, and found its force constants by perturbation theory, at 500 eV and Γ. They were interpolated to 4×4×4 wavevectors, with the long-ranged forces of the Born charges. A mode's diffusivity sums its couplings to the others by the heat flux, and we gave that sum's delta function a Gaussian's standard deviation of 1.4 meV, which is four spacings of the lower half of the modes. The modes have Bose–Einstein statistics, and the structure is frozen at every temperature. Anharmonicity, the long free paths of sound waves, any electrons' heat and a film's interfaces are left out.", "known_error": "It usually reads low, and it failed its check on films. For about 55 bulk oxide glasses at room temperature, it gave a median 0.8 of the measured value, and 0.65 to 1.1 for eight in ten. About a quarter of those were measured as diffusivities, which we multiplied by our own heat capacities. For 19 oxide and nitride films the median was 0.8 too, but that range was 0.5 to 1.6, and it predicted the changes between one laboratory's films no better than assuming none. In–Zn and In–Ga–Zn oxides read 0.45 to 0.75, and no oxide of Hf or Zr could be checked. Other temperatures are nearly unchecked, and the cold values can be much lower still, as Si₃N₄'s was at 100 K.", "at_300_k_w_per_m_k": 1.03, "along_x_y_and_z_at_300_k_w_per_m_k": [0.955, 1.08, 1.05], "by_temperature_w_per_m_k": {"100 K": 0.424, "150 K": 0.645, "200 K": 0.812, "250 K": 0.936, "300 K": 1.03, "400 K": 1.15, "500 K": 1.22, "600 K": 1.26}}, "dielectric_response": {"method": "Perturbation theory in r²SCAN+rVV10 by our DFT code, on a shifted 2×2×2 mesh, with the ions' part from the harmonic modes at Γ. One soft mode can dominate that part in a cell.", "known_error": "These weren't themselves checked against measurements. In 356 oxide cells both constants were a median 2% above those of a method in VASP, whose static constant erred by about 25% against measured oxides. That one was 1.6 to 1.8 times too high for five of nine films with much La or Zr, and only 0.4 to 0.6 of the four highest measured constants, those of Nb₂O₅, SrTa₂O₆, LaLuO₃ and a bismuth borate.", "electronic_dielectric_constant": 3.55, "static_dielectric_constant": 13.2, "mean_born_charges_e": {"Al": 3.03, "O": -2.08, "Si": 3.62, "Ta": 5.41, "Ti": 4.63}}, "run_times": ["r²SCAN+rVV10 relaxation, perturbation theory with a field and Allen–Feldman sums in our DFT code (99 atoms): 403 s on 16 vCPUs (AMD EPYC)."]}